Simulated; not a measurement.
{"title": "Dissociative adsorption, on bare Pd(111): ZnEt₂ dissociates at its bond to Et", "sort": "dissociative adsorption", "process": "Steps of this sort occur in chemical vapour and atomic layer deposition. These molecules and this surface are one of many combinations that were calculated for comparison, and need not be a working process.", "equation": "ZnEt₂ → ZnEt* + Et*", "notation": "A star marks what is bound to the surface. Et is ethyl.", "surface": "bare Pd(111)", "molecules": ["ZnEt₂, diethylzinc (DEZ)"], "series": [{"series": "on several surfaces: ZnEt₂ dissociates at its bond to Et", "what_changes": "the surface", "here": "bare Pd(111)"}], "method": {"slab": "The slab was cut from the bulk crystal, with 4 atomic layers. The lowest 2 are held at the bulk's places. The cell has r²SCAN+rVV10's own lattice constants. For this record DFT relaxed all but the 32 held atoms of the slab's 64 (Pd₆₄), in a periodic cell of 11.00 by 11.00 Å at 120° (1.05 nm²) that is 25 Å high.", "dft": "Plane-wave PAW DFT in our DFT code, with a cutoff of 510 eV (around which the plane waves fade out), a 3×3 mesh of k-points shifted from Γ by 0.5 and 0.5 of a step, Gaussian smearing of 0.2 eV and a dipole correction. Each gas is one molecule in a box, at the same cutoff. Structures were converged on r²SCAN+rVV10's own forces, to 0.03 eV/Å unless a doubt says otherwise, by our optimiser, in which a learned potential only chooses the next point. Each energy is then a single point with a search for lower electronic states, magnetic ones included. That search keeps the metal's magnetic order.", "search": "Paths were searched with the potential PET-MAD (PET-MAD-S 1.6, learned from r²SCAN without spin), with D3(BJ) added. From 4 choices of reacting atoms it relaxed 160 poses with the bonds half made, tried to climb from 32 of them to saddles, and drove the bonds from 20 other starts, and found 9 paths, repeats included. The choices were of these sorts: over one Pd atom; with the molecule's Zn brought to a Pd atom bonded to nine Pd, and its C to a Pd atom bonded to nine Pd. A second learned potential made 117 further searches for saddles and relaxed 200 poses of the adsorbed gas. One of the lowest paths was then tried in DFT. A lower path, or another reaction altogether, may exist. Any barrier between the gas and the path's start wasn't searched for in DFT.", "zero_point_terms": "They are harmonic, from the vibrations of 17 atoms at and around the reacting bonds, with all the others held. Each is for r²SCAN+rVV10's own states, and needn't suit a method whose value is between others."}, "known_errors": ["This sort of step missed our check against measurements. Against 10 barriers from the gas to the dissociation of H₂, CH₄ and NH₃ on elemental metals, derived from experiments, r²SCAN+rVV10 was off by 0.34 eV on average (55% of their mean size), and too low in 9. Of 24 differences over 0.3 eV between those cases, r²SCAN+rVV10 had the right sign in 24, and was off by 0.26 eV (35%) on average. Most of the references are for a rigid face, where ours relaxes. That of H₂ on Ru is on the way in from the gas, where ours is a later saddle. No precursor was checked.", "In 97 random steps of this kind, searched with one potential, a second search with twice the tries found a path more than 0.1 eV lower, or one with no barrier, in 16, where barriers averaged 0.9 eV. Three slower ones hadn't ended, and neither search can find a mechanism that wasn't among its routes.", "On our structures, mostly of non-metals, VASP's single points repeated 133 of r²SCAN+rVV10's barriers to 0.008 eV on average (1% of their mean size), and 159 reaction energies to 0.012 eV (1%). A finer k-mesh moved such values by under 0.01 eV on average (under 1%), and by 0.17 eV at most.", "Energies are electronic ones, extrapolated to no smearing, with no zero-point, thermal or entropy terms and no spin–orbit coupling. They hold for this slab and coverage, and the slab's size wasn't varied for this case."], "doubts": ["Some of these results are doubtful; see the notes after them."], "reacting_bonds": {"site_and_mechanism": "with the molecule's Zn brought to a Pd atom bonded to nine Pd, and its C to a Pd atom bonded to nine Pd", "bonds_to_break": ["Zn65–C67"], "pairs_that_the_search_drew_together": ["Zn65–Pd53", "C67–Pd52"]}, "outcome": "No barrier was found along this path. DFT followed it downhill to the reacted state. It starts 0.53 eV below the reactants apart, with the gas's nearest atom 3.4 Å from one of the surface's.", "values": [{"quantity": "barrier from the path's start to its end", "definition": "No saddle was found, in r²SCAN+rVV10. The other methods didn't test that.", "eV": {"r²SCAN+rVV10": 0.0}}, {"quantity": "reaction energy", "definition": "The energy of the path's end less that of the reactants apart. It's negative where the step releases energy. The product is the minimum in which this path ends, and may not be the lowest.", "eV": {"r²SCAN+rVV10": -2.45, "rev-vdW-DF2": -2.16, "RPBE": -0.89}, "zero_point_term_to_add_eV": {"r²SCAN+rVV10": 0.0}}, {"quantity": "reaction energy to the lowest product found", "definition": "The same equation's energy, to the lowest product of a separate search over sites and conformers, which a learned potential proposed and DFT relaxed. No path to that product was calculated. This case's series take this value. Its route or site, before it relaxed: over one Pd atom. In it Zn65 is bonded to C67, Pd49, Pd52 and Pd53; C74 is bonded to H78, H79, C73 and Pd58.", "eV": {"r²SCAN+rVV10": -2.71, "rev-vdW-DF2": -2.42, "RPBE": -1.05}}], "notes": ["In rev-vdW-DF2 the atoms' moments differ much from r²SCAN+rVV10's in the surface before the step and the path's end.", "In RPBE the atoms' moments differ much from r²SCAN+rVV10's in the surface before the step and the path's end."], "states": {"about": "All of these are r²SCAN+rVV10's, unless a key names another method. An atom's number is its place in the cell, and a bonded neighbour is any atom within about 1.3 times the sum of the covalent radii, which at a saddle can be a mere contact. Energies count from the surface before the step, with any arriving gas far away. Atoms' moments are Hirshfeld's. Where a molecule has no bound empty level, its LUMO is a state of its box. A d band's centre is taken from 10 eV below the Fermi level to 5 eV above. The dipole is the whole cell's, and is positive where its positive end is on top.", "in_order": [{"state": "the surface before the step", "is": "a minimum", "bonded_neighbours_Å": {"Pd52": "9 Pd at 2.75 to 2.76", "Pd53": "9 Pd at 2.75 to 2.76"}, "bader_charges_e": {"Pd52": -0.04, "Pd53": -0.04}, "moments_muB": {"cell": 25.02, "Pd52": 0.33, "Pd53": 0.33}, "work_function_eV": 5.27, "d_band_centres_from_the_fermi_level_eV": {"Pd52": -1.93, "Pd53": -1.94}, "cell's_moment_by_method_muB": {"r²SCAN+rVV10": 25.0, "rev-vdW-DF2": 0.0, "RPBE": 0.0}, "dipole_e_Å": 0.0}, {"state": "the arriving gas", "is": "a molecule of ZnC₄H₁₀", "lengths_Å": {"Zn65–C67": 1.93}, "bonded_neighbours_Å": {"Zn65": "C67 1.93, C74 1.93", "C67": "H72 1.10, H71 1.10, C66 1.53, Zn65 1.93"}, "bader_charges_e": {"Zn65": 0.78, "C67": -0.31}, "homo_lumo_gap_eV": {"r²SCAN+rVV10": 5.15}}, {"state": "the path's start", "is": "no minimum, but the point from which DFT's free relaxation began, as the potential's search placed it", "energy_eV": -0.53, "lengths_Å": {"Zn65–C67": 1.94, "Zn65–Pd53": 3.78, "C67–Pd52": 3.84}}, {"state": "the path's end", "is": "a minimum", "energy_eV": -2.45, "lengths_Å": {"Zn65–C67": 4.11, "Zn65–Pd53": 2.56, "C67–Pd52": 2.05}, "bonded_neighbours_Å": {"Pd52": "C67 2.05, 9 Pd at 2.74 to 2.89", "Pd53": "Zn65 2.56, 9 Pd at 2.74 to 2.80", "Zn65": "C74 1.97, Pd54 2.47, Pd49 2.56, Pd53 2.56", "C67": "H72 1.10, H71 1.10, C66 1.50, Pd52 2.05"}, "bader_charges_e": {"Pd52": 0.08, "Pd53": -0.14, "Zn65": 0.64, "C67": -0.07, "sum over the atoms from the gas": 0.36}, "moments_muB": {"cell": 23.1, "Pd52": 0.08, "Pd53": 0.18, "Zn65": -0.01, "C67": -0.01}, "work_function_eV": 4.69, "dipole_e_Å": 0.33, "other_bonds_since_the_reactants": "Pd49–Zn65 and Pd54–Zn65 formed"}]}, "structures": {"about": "Positions in Å of the reacting groups and the atoms that hold them, with the vacuum along +z. The slab is periodic in its plane, so two bonded atoms may be printed a cell apart. The minima and saddles are r²SCAN+rVV10's.", "the path's start": "Pd49 0.00 6.35 12.75; Pd52 1.38 3.97 12.76; Pd53 2.75 6.34 12.77; Pd54 1.38 8.73 12.74; Zn65 2.05 5.58 16.41; C66 2.11 3.17 17.99; C67 2.01 3.64 16.53; H68 2.04 2.08 18.08; H69 3.06 3.46 18.45; H70 1.31 3.58 18.61; H71 1.08 3.27 16.08; H72 2.82 3.20 15.93; C73 2.15 7.82 18.22; C74 2.04 7.49 16.72; H75 3.11 7.49 18.64; H76 2.07 8.89 18.41; H77 1.37 7.34 18.80; H78 1.11 7.90 16.31; H79 2.85 7.98 16.16", "the path's end": "Pd49 0.00 6.35 12.78; Pd52 1.38 3.92 12.92; Pd53 2.76 6.35 12.79; Pd54 1.38 8.78 12.68; Zn65 1.38 7.35 14.70; C66 0.90 4.33 15.82; C67 1.32 3.24 14.86; H68 0.83 3.91 16.83; H69 1.63 5.13 15.85; H70 -0.08 4.75 15.57; H71 0.62 2.39 14.88; H72 2.33 2.88 15.05; C73 1.61 7.17 17.69; C74 1.41 8.11 16.51; H75 2.54 6.60 17.61; H76 1.65 7.73 18.63; H77 0.79 6.45 17.78; H78 0.46 8.65 16.58; H79 2.21 8.85 16.45"}, "notes_on_the_results": {"doubts": ["r²SCAN+rVV10 makes this slab magnetic, which is probably an artefact of the functional, and an adsorbate that quenches its moments pays for that."]}, "run_times": ["search for the step's paths with the learned potential PET-MAD and D3(BJ) (79 atoms): 2,026 s on 16 vCPUs (AMD EPYC).", "first guesses at the step's saddles with the learned potential PET-MAD and D3(BJ) (79 atoms): 353 s on 16 vCPUs (AMD EPYC).", "searches for saddles and their ends with a learned potential, and not DFT, 2 runs (79 atoms): 25 to 78 s each on one shared H100.", "relaxations with a learned potential, and not DFT, 2 runs (79 atoms): 33 to 56 s each on one shared H100.", "checks of the proposed structures with the learned potential PET-MAD and D3(BJ), 2 runs (79 atoms): 13 to 56 s each on 8 vCPUs (Intel Xeon).", "r²SCAN+rVV10 relaxation in our DFT code, with the learned potential PET-MAD choosing the steps (64 atoms): 382 s on 16 vCPUs (AMD EPYC).", "r²SCAN+rVV10 single point in our DFT code, with a search for lower electronic states (64 atoms): 393 s on 16 vCPUs (AMD EPYC).", "r²SCAN+rVV10 relaxation of a molecule in our DFT code, with the learned potential PET-MAD choosing the steps (15 atoms): 26 s on 8 vCPUs (AMD EPYC).", "r²SCAN+rVV10 single point of a molecule in our DFT code, with a search for lower electronic states (15 atoms): 30 s on 8 vCPUs (AMD EPYC).", "r²SCAN+rVV10 search for saddles and their ends in our DFT code, with the learned potential PET-MAD choosing the steps (79 atoms): 991 s on 32 vCPUs (AMD EPYC).", "r²SCAN+rVV10 single point in our DFT code, with a search for lower electronic states, 6 runs (79 atoms): 195 to 301 s each on 32 vCPUs (AMD EPYC).", "search for the lowest product with the learned potential PET-MAD and D3(BJ) (79 atoms): 441 s on 16 vCPUs (AMD EPYC).", "r²SCAN+rVV10 relaxation in our DFT code, with the learned potential PET-MAD choosing the steps, 4 runs (79 atoms): 291 to 503 s each on 32 vCPUs (AMD EPYC, Intel Xeon).", "rev-vdW-DF2 single point in our DFT code, with a search for lower electronic states, 2 runs (79 atoms): 112 to 174 s each on 32 vCPUs (AMD EPYC).", "RPBE single point in our DFT code, with a search for lower electronic states, 2 runs (79 atoms): 157 to 410 s each on 32 vCPUs (AMD EPYC, Intel Xeon).", "rev-vdW-DF2 single point of a molecule in our DFT code, with a search for lower electronic states (15 atoms): 25 s on 8 vCPUs (Intel Xeon).", "RPBE single point of a molecule in our DFT code, with a search for lower electronic states (15 atoms): 13 s on 8 vCPUs (Intel Xeon).", "rev-vdW-DF2 single point in our DFT code, with a search for lower electronic states (64 atoms): 438 s on 16 vCPUs (Intel Xeon).", "RPBE single point in our DFT code, with a search for lower electronic states (64 atoms): 645 s on 16 vCPUs (Intel Xeon).", "r²SCAN+rVV10 force constants by finite differences in our DFT code (79 atoms): 2,677 s on 32 vCPUs (AMD EPYC).", "r²SCAN+rVV10 force constants by finite differences in our DFT code (15 atoms): 472 s on 8 vCPUs (Intel Xeon).", "r²SCAN+rVV10 force constants by finite differences in our DFT code (64 atoms): 1,353 s on 16 vCPUs (Intel Xeon)."]}